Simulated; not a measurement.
{"formula": "BaGaNbO5", "space_group": "C2/c", "property": "electric field gradients and quadrupole couplings", "method": {"name": "r²SCAN", "program": "dft", "known_error": "In our tests on 74 crystals, 83 quadrupole couplings of various elements lay typically 10% from the measured ones, and within 25% four times in five, though small ones can be far off."}, "notes": ["The gradients are for atoms at rest. Vzz is the tensor's principal value of largest size. A coupling is the size of eQVzz/h, for the isotope's tabulated quadrupole moment Q (Stone, IAEA, INDC(NDS)-0833, 2021). A site's number counts its element's sites in the structure's order.", "The remaining notes are on the crystal's structure and ground state.", "In a wide-gap oxide of Ti, V, Nb, Ta, Mo or W, the gap in r²SCAN is typically 0 to 15% below the measured edge of absorption, by our tests."], "caution": "Some of these results are doubtful; see the notes after them.", "values": {"sites": {"Ba": {"Vzz_1e21_V_per_m2": 18.3, "asymmetry": 0.07, "isotope": "137Ba", "quadrupole_coupling_size_MHz": 104, "highest_NQR_line_MHz": 52.1}, "Ga": {"Vzz_1e21_V_per_m2": 1.58, "asymmetry": 0.97, "isotope": "69Ga", "quadrupole_coupling_size_MHz": 6.54, "highest_NQR_line_MHz": 3.75}, "Nb": {"Vzz_1e21_V_per_m2": 6.52, "asymmetry": 0.8, "isotope": "93Nb", "quadrupole_coupling_size_MHz": 50.5, "highest_NQR_line_MHz": 7.96}, "O1": {"Vzz_1e21_V_per_m2": -0.87, "asymmetry": 0.99, "isotope": "17O", "quadrupole_coupling_size_MHz": 0.539, "highest_NQR_line_MHz": 0.143}, "O2": {"Vzz_1e21_V_per_m2": 6.5, "asymmetry": 0.14, "isotope": "17O", "quadrupole_coupling_size_MHz": 4.03, "highest_NQR_line_MHz": 1.2}, "O3": {"Vzz_1e21_V_per_m2": 6.47, "asymmetry": 0.07, "isotope": "17O", "quadrupole_coupling_size_MHz": 4.01, "highest_NQR_line_MHz": 1.2}}}, "structure": {"cell": {"a": 7.077, "b": 9.462, "c": 7.559, "beta": 113.8}, "sites": [["Ba", "4e", 0, 0.3314, 0.25], ["Ga", "4e", 0, 0.6895, 0.25], ["Nb", "4a", 0, 0, 0], ["O", "4e", 0, 0.0541, 0.25], ["O", "8f", 0.089, 0.1971, 0.5991], ["O", "8f", 0.2073, 0.4323, 0.9064]], "relaxed_in": "r²SCAN", "starting_structure": "a calculated one from the Alexandria database"}, "ground_state": {"method": "r²SCAN", "program": "dft", "energy_above_hull_meV_per_atom": 33, "magnetic_order": "none"}, "notes_on_the_results": {"notes": ["By Löwdin's projections, Ga's p orbital along the axis of Vzz holds 0.41 electrons, and the two across it 0.44 each on average. These counts move charge from anions to cations, so they compare only between sites with like neighbours, and to about 0.03 electron. In our tests an imbalance of under 0.2 electron followed the gradient poorly.", "Where the asymmetry is near 1, Vzz's sign and axis say little."]}, "run_times": {"this_property": ["r²SCAN single point with electric field gradients (16 atoms, 180 k-points): 7 s on 16 vCPUs (AMD EPYC).", "r²SCAN single point (16 atoms, 180 k-points): 10 s on 16 vCPUs (AMD EPYC).", "Together these used 4.5 vCPU-minutes."]}}